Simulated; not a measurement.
{"formula": "Nd2HgO4", "space_group": "C2/m", "property": "phonon spectrum", "method": {"name": "harmonic phonons by finite displacements in r²SCAN", "program": "Our DFT code for the forces and phonopy 4.13 for the interpolation, with our own scripts for the force constants and sums", "known_error": "In our tests of r²SCAN on insulators without moments, the highest optical frequency at Γ, without any longitudinal shift, was typically 1.3% from the measured one (91 crystals) and the entropy at 298 K 1.2% (62), with nine in ten within about 6 and 4%, but one soft polar mode was 30% too low."}, "notes": ["The force constants are from frozen waves at 12 distinct wavevectors, on a superlattice that is at least 18 Å across.", "The LO–TO splitting is from Born charges and ε∞ found by perturbation theory in our DFT code with r²SCAN.", "The optical frequencies at Γ are without the shift of the longitudinal modes.", "The sums over the modes are given whether or not the crystal survives to each temperature, and leave out anharmonicity and thermal expansion.", "The sums also lack the part of the 4f electrons that are held in the core.", "An instability between the calculated wavevectors could be missed, as could a weak one to a uniform strain.", "The Debye temperature is that of a Debye spectrum with the same mean frequency, and can lie far from the usual one, which rests on the sound waves.", "The dispersion's lines are in the reciprocal axes of the conventional cell, and run from Γ up to the wave that doubles the primitive cell. A point with * is interpolated, which is least sure for the lowest branches, and can make a real mode imaginary. At ζ = 0 the longitudinal modes have their shift for that direction.", "Wavevectors q are in the reciprocal axes of the conventional cell.", "Our tests of these vibrations against measurement had no crystal with a partly filled 4f shell in the core.", "The values leave out spin–orbit coupling.", "The remaining notes are on the crystal's structure and ground state.", "Nd is calculated as trivalent, with its 4f electrons held in the core, so their moment and levels are left out. Its PAW file is pslibrary's, regenerated with an added f projector that was set by agreement with VASP.", "The gap in r²SCAN is usually too narrow, but the 4f levels that are left out, above all Pr's and Tb's, can really lie inside a wide gap, and make the real one narrower still.", "The ground state's values with spin–orbit coupling are our DFT code's without it, plus the changes that VASP finds in r²SCAN, since our DFT code can't add it with our PAW files that hold 4f electrons in the core."], "structure": {"cell": {"a": 13.905, "b": 3.819, "c": 10.279, "beta": 121.03}, "sites": [["Nd", "4i", 0.1198, 0, 0.4588], ["Nd", "4i", 0.3406, 0, 0.2007], ["Hg", "4i", 0.3852, 0, 0.8388], ["O", "4i", 0.0805, 0, 0.6541], ["O", "4i", 0.2706, 0, 0.3883], ["O", "4i", 0.2974, 0, 0.9417], ["O", "4i", 0.4632, 0, 0.7231]], "relaxed_in": "r²SCAN", "starting_structure": "a calculated one from the Materials Project"}, "values": {"has_imaginary_modes": false, "highest_frequency_cm-1": 711, "optical_frequencies_at_gamma_cm-1": [56, 65, 72, 73, 85, 98, 105, 110, 113, 115, 157, 160, 170, 175, 192, 203, 235, 253, 255, 268, 276, 284, 306, 307, 314, 320, 325, 368, 395, 408, 411, 420, 472, 480, 534, 605, 639, 646, 661], "highest_longitudinal_frequency_at_gamma_cm-1": 711, "frequencies_at_zone_boundary_cm-1": {"q = (0, 0, 1/2)": [31, 42, 44, 45, 68, 70, 72, 90, 92, 109, 114, 118, 120, 125, 141, 181, 190, 193, 203, 236, 243, 261, 266, 274, 287, 311, 320, 324, 344, 360, 383, 393, 410, 417, 421, 471, 530, 537, 609, 640, 663, 663], "q = (1, 0, 1/2)": [49, 53, 56, 60, 62, 76, 84, 90, 94, 94, 107, 123, 126, 129, 151, 156, 185, 188, 209, 229, 263, 265, 278, 284, 297, 308, 314, 330, 334, 343, 376, 376, 409, 420, 426, 475, 495, 534, 626, 634, 651, 705], "q = (1, 0, 0)": [49, 54, 58, 59, 76, 77, 81, 81, 90, 96, 116, 123, 125, 135, 142, 150, 168, 203, 209, 230, 268, 271, 273, 274, 290, 300, 305, 334, 342, 372, 375, 392, 408, 421, 446, 451, 503, 529, 620, 624, 659, 692], "q = (1/2, 1/2, 1/2)": [52, 58, 58, 74, 80, 98, 103, 110, 115, 125, 128, 131, 143, 143, 186, 191, 198, 206, 245, 245, 249, 255, 271, 281, 295, 300, 304, 309, 322, 344, 350, 375, 401, 414, 470, 478, 498, 501, 609, 629, 639, 658], "q = (1/2, 1/2, 0)": [54, 56, 60, 74, 86, 97, 105, 108, 122, 122, 128, 132, 132, 148, 183, 189, 195, 211, 243, 248, 249, 259, 277, 280, 287, 299, 302, 322, 326, 330, 346, 379, 402, 413, 460, 491, 498, 498, 609, 629, 641, 656]}, "dispersion_cm-1": {"(ζ, 0, 0)": {"ζ = 0": [0, 0, 0, 56, 65, 72, 73, 85, 98, 105, 110, 113, 115, 157, 161, 170, 175, 192, 203, 235, 253, 266, 268, 280, 284, 306, 314, 321, 325, 366, 395, 408, 411, 420, 440, 473, 497, 534, 608, 639, 661, 666], "ζ = 1/2*": [32, 36, 56, 58, 62, 72, 83, 89, 91, 99, 100, 118, 121, 140, 153, 165, 181, 193, 205, 234, 253, 268, 270, 275, 285, 313, 313, 328, 331, 368, 384, 401, 410, 421, 445, 460, 498, 532, 611, 639, 651, 684], "ζ = 1": [49, 54, 58, 59, 76, 77, 81, 81, 90, 96, 116, 123, 125, 135, 142, 150, 168, 203, 209, 230, 268, 271, 273, 274, 290, 300, 305, 334, 342, 372, 375, 392, 408, 421, 446, 451, 503, 529, 620, 624, 659, 692]}, "(0, ζ, 0)": {"ζ = 0": [0, 0, 0, 56, 65, 73, 73, 85, 98, 105, 110, 113, 115, 157, 160, 170, 175, 192, 206, 235, 253, 255, 276, 284, 306, 307, 314, 321, 321, 368, 379, 395, 408, 411, 472, 480, 509, 534, 605, 639, 646, 661], "ζ = 1/2*": [52, 58, 59, 74, 84, 98, 106, 112, 114, 127, 128, 129, 137, 146, 183, 190, 197, 208, 243, 246, 249, 269, 278, 279, 281, 297, 305, 312, 320, 336, 354, 376, 404, 415, 458, 492, 497, 498, 609, 628, 641, 656], "ζ = 1": [49, 54, 58, 59, 76, 77, 81, 81, 90, 96, 116, 123, 125, 135, 142, 150, 168, 203, 209, 230, 268, 271, 273, 274, 290, 300, 305, 334, 342, 372, 375, 392, 408, 421, 446, 451, 503, 529, 620, 624, 659, 692]}, "(0, 0, ζ)": {"ζ = 0": [0, 0, 0, 56, 65, 72, 73, 85, 98, 105, 110, 113, 115, 157, 167, 170, 175, 192, 203, 235, 253, 255, 268, 284, 292, 306, 314, 321, 325, 365, 394, 395, 408, 411, 420, 480, 529, 534, 610, 639, 661, 665], "ζ = 1/4*": [17, 23, 43, 52, 58, 72, 77, 83, 94, 109, 109, 117, 117, 140, 153, 177, 185, 193, 203, 236, 248, 259, 267, 279, 285, 312, 320, 325, 327, 364, 388, 394, 411, 414, 421, 476, 530, 536, 609, 640, 661, 665], "ζ = 1/2": [31, 42, 44, 45, 68, 70, 72, 90, 92, 109, 114, 118, 120, 125, 141, 181, 190, 193, 203, 236, 243, 261, 266, 274, 287, 311, 320, 324, 344, 360, 383, 393, 410, 417, 421, 471, 530, 537, 609, 640, 663, 663]}}, "density_of_states": {"bin_width_cm-1": 40, "percent_of_modes": [1, 12, 12, 10, 8, 4, 9, 10, 6, 5, 5, 3, 5, 1, 0, 5, 4, 1]}, "mean_frequency_cm-1": 275, "mean_frequency_by_element_cm-1": {"Nd": 145, "Hg": 98, "O": 385}, "debye_temperature_of_the_mean_frequency_K": 528, "widest_gap_cm-1": 65, "branch_groups": [{"branches": 38, "range_cm-1": [0, 538], "kinetic_energy_percent": {"O": 53, "Nd": 32, "Hg": 15}}, {"branches": 4, "range_cm-1": [603, 711], "kinetic_energy_percent": {"O": 95}}], "zero_point_energy_meV_per_atom": 51.2, "vibrational_free_energy_meV_per_atom": {"50 K": 51, "100 K": 48, "200 K": 34, "298 K": 11, "600 K": -98, "1000 K": -300}, "vibrational_entropy_J_per_K_mol_atoms": {"50 K": 2.9, "100 K": 8.4, "200 K": 18.4, "298 K": 26.2, "600 K": 42.0, "1000 K": 54.3}, "isochoric_heat_capacity_J_per_K_mol_atoms": {"50 K": 5.3, "100 K": 11.0, "200 K": 17.8, "298 K": 20.9, "600 K": 23.8, "1000 K": 24.5}, "isochoric_specific_heat_at_298_K_J_per_g_K": 0.265, "mean_on_site_force_constant_N_per_m": {"Nd": 216, "Hg": 253, "O": 159}, "rms_displacement_along_one_axis_at_298_K_Å": {"Nd": 0.069, "Hg": 0.093, "O": 0.087}, "rms_displacement_along_one_axis_at_0_K_Å": {"Nd": 0.031, "Hg": 0.035, "O": 0.058}, "rms_displacement_by_axis_at_298_K_Å": {"Nd": {"a": 0.07, "b": 0.067, "c": 0.07}, "Hg": {"a": 0.077, "b": 0.108, "c": 0.077}, "O": {"a": 0.081, "b": 0.093, "c": 0.082}}}, "ground_state": {"method": "r²SCAN", "program": "our DFT code", "energy_above_hull_meV_per_atom": 0, "magnetic_order_without_4f_moments": "none"}, "notes_on_the_results": {"notes": ["The zone's boundary is listed only where a wave doubles the cell. The softest mode there has 54% of its kinetic energy on Nd, 35% on Hg and 11% on O, and moves the atoms mostly along b."]}, "run_times": {"this_property": ["Our DFT code, r²SCAN single point (14 atoms, 96 k-points): 35 s on 4 vCPUs (Intel Xeon).", "Our DFT code, r²SCAN single point, 214 runs: from 9 s (14 atoms, 96 k-points) to 4.3 min (84 atoms, 16 k-points) on 16 vCPUs, summing to 4.9 h.", "Our DFT code, r²SCAN DFPT permittivity and Born charges with their ground state (14 atoms, 81 k-points, 160-point k-mesh for the field's response in a reduced basis): 2.8 min on 16 vCPUs (AMD EPYC).", "phonopy, phonon spectrum and thermal properties from given force constants (14 atoms): 14 s on 4 vCPUs (Intel Xeon).", "phonopy, phonon density of states from given force constants (14 atoms): 7 s on 4 vCPUs (Intel Xeon).", "phonopy, phonon dispersion from given force constants (14 atoms): 2 s on 4 vCPUs (Intel Xeon).", "Together these used 80 vCPU-hours."]}}